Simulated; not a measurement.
{"formula": "Na2PuSnS4", "space_group": "P2/m", "property": "Bader charges", "method": {"name": "r²SCAN, with Bader's analysis of the density", "program": "our DFT code", "known_error": "In our tests on over 100 crystals, our DFT code's and VASP's mean charges of an element differed by 0.01 e in the median, and by about 0.3 e at most, in perchlorates, where our DFT code's match a calculation with all the electrons."}, "notes": ["Sites are numbered by element in the order of the structure's list, and are given only where an element's atoms differ by 0.05 e or more.", "A Bader charge is not an oxidation state: in a salt it's usually smaller, and in an alloy it also counts how the atoms share the space.", "Our own script averages the atoms' charges, and gives any maximum of the density on a bond between two like atoms of a non-metal or metalloid to those atoms.", "Electrons between the atoms, as in an electride, count as an atom's unless the density has a maximum there.", "The values leave out spin–orbit coupling.", "The remaining notes are on the crystal's structure and ground state.", "A partly filled 5f shell has several states in r²SCAN, and a calculation can end in one that is up to 0.1 eV per atom above the lowest, with another gap and another ranking of the magnetic orders.", "r²SCAN puts the filled 5f levels of plutonium too high and the empty ones too low, which can close a gap.", "r²SCAN can give a metal moments that are too large, or that the real one lacks, and can choose the wrong order."], "caution": "The crystal's structure or ground state is in some doubt; see the notes after the results.", "values": {"mean_charges_e": {"Na": 0.86, "Pu": 1.83, "Sn": 1.31, "S": -1.22}, "charges_of_unlike_sites_e": {"S1": -1.25, "S2": -1.18}, "mean_basin_volumes_Å3": {"Na": 9.5, "Pu": 20.1, "Sn": 18.9, "S": 31.8}}, "structure": {"cell": {"a": 6.964, "b": 4.021, "c": 7.003, "beta": 109.2}, "sites": [["Na", "1a", 0, 0, 0], ["Na", "1f", 0, 0.5, 0.5], ["Pu", "1e", 0.5, 0.5, 0], ["Sn", "1g", 0.5, 0, 0.5], ["S", "2m", 0.271, 0, 0.7523], ["S", "2n", 0.2722, 0.5, 0.2574]], "relaxed_in": "r²SCAN", "starting_structure": "a calculated one from the Alexandria database"}, "ground_state": {"method": "r²SCAN", "program": "our DFT code", "energy_above_hull_meV_per_atom": 47, "magnetic_order": "antiferromagnetic"}, "notes_on_the_results": {"notes": ["The remaining notes are on the crystal's structure and ground state.", "The ground state's moments on plutonium are the spins alone, without the orbital moments that spin–orbit coupling brings. The real moments on plutonium, and their order, may be quite different, or they may vanish.", "Spin–orbit coupling takes the ground state's density of states at the Fermi level from 0.29 to 0.69 per eV per atom. So large a change may come from a sharp peak, and is then unreliable."]}, "run_times": {"this_property": ["Our DFT code, r²SCAN single point with Bader charges (16 atoms, 245 k-points, spin-polarised): 1.8 min on 16 vCPUs (Intel Xeon)."]}}